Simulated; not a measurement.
{"formula": "Ni4IrZn3", "space_group": "Pmma", "property": "Bader charges", "method": {"name": "r²SCAN, with Bader's analysis of the density", "program": "our DFT code", "known_error": "In our tests on over 100 crystals, our DFT code's and VASP's mean charges of an element differed by 0.01 e in the median, and by about 0.3 e at most, in perchlorates, where our DFT code's match a calculation with all the electrons."}, "notes": ["Sites are numbered by element in the order of the structure's list, and are given only where an element's atoms differ by 0.05 e or more.", "A Bader charge is not an oxidation state: in a salt it's usually smaller, and in an alloy it also counts how the atoms share the space.", "Our own script averages the atoms' charges, and gives any maximum of the density on a bond between two like atoms of a non-metal or metalloid to those atoms.", "Electrons between the atoms, as in an electride, count as an atom's unless the density has a maximum there.", "The values leave out spin–orbit coupling."], "values": {"mean_charges_e": {"Ni": -0.07, "Ir": -0.7, "Zn": 0.32}, "charges_of_unlike_sites_e": {"Zn1": 0.33, "Zn2": 0.38, "Zn3": 0.26}, "mean_basin_volumes_Å3": {"Ni": 11.3, "Ir": 17.0, "Zn": 10.9}}, "structure": {"cell": {"a": 8.379, "b": 5.204, "c": 4.356}, "sites": [["Ni", "4g", 0, 0.2496, 0], ["Ni", "4k", 0.25, 0.2479, 0.3549], ["Ir", "2c", 0, 0, 0.5], ["Zn", "2d", 0, 0.5, 0.5], ["Zn", "2e", 0.25, 0, 0.8621], ["Zn", "2f", 0.25, 0.5, 0.873]], "relaxed_in": "r²SCAN", "starting_structure": "a calculated one from the Alexandria database"}, "ground_state": {"method": "r²SCAN", "program": "our DFT code", "energy_above_hull_meV_per_atom": 46, "magnetic_order": "none"}, "run_times": {"this_property": ["Our DFT code, r²SCAN single point with Bader charges (16 atoms, 448 k-points): 40 s on 16 vCPUs (Intel Xeon)."]}}